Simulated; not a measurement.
{"title": "Co-reactant's ligand exchange, on α-cristobalite SiO₂(101) with 4.9 single silanols per nm²: first CoCp₂ binds at O–H and loses Cp as CpH; and in this step iPrOH replaces the grafted group's Cp with OiPr, releasing CpH", "sort": "co-reactant's ligand exchange", "process": "Steps of this sort occur in a co-reactant's half-cycle of atomic layer deposition. These molecules and this surface are one of many combinations that were calculated for comparison, and need not be a working process.", "equation": "O–Co(C₅H₅)* + iPrOH → O–Co(OiPr)* + CpH", "notation": "A star marks what is bound to the surface. The atoms before a grafted atom count the surface's hydrogens that its ligands have taken, and it may be bonded to more. Cp is cyclopentadienyl.", "surface": "α-cristobalite SiO₂(101) with 4.9 single silanols per nm², carrying the product of O–H* + CoCp₂ → O–Co(C₅H₅)* + CpH. As first prepared, its Co atom was bonded to one O and one OH of the face's own", "molecules": ["CoCp₂, bis(cyclopentadienyl)cobalt", "iPrOH, isopropanol", "CpH, cyclopentadiene"], "series": [{"series": "on α-cristobalite SiO₂(101) with 4.9 single silanols per nm²: first M(C₅H₅)₂ binds at O–H and loses Cp as CpH; and in this step iPrOH replaces the grafted group's Cp with OiPr, releasing CpH", "what_changes": "the central atom M", "here": "Co"}, {"series": "on α-cristobalite SiO₂(101) with 4.9 single silanols per nm²: first CoCp₂ binds at O–H and loses Cp as CpH; and in this step HY replaces the grafted group's Cp with Y, releasing CpH", "what_changes": "the molecule HY", "here": "iPrOH"}], "method": {"slab": "The slab was cut from the bulk crystal, with two sheets of tetrahedra. Its lowest layers are held at the bulk's places, and their cut bonds are capped with H. Its top was annealed with the learned potential PET-MAD-S 1.6, and r²SCAN+rVV10 then chose among several forms. The cell has r²SCAN+rVV10's own lattice constants. For this record DFT relaxed all but the 40 held atoms of the slab's 122 (CoSi₃₂C₅H₂₀O₆₄), in a periodic cell of 12.86 by 12.86 Å at 99° (1.63 nm²) that is 25 Å high.", "dft": "Plane-wave PAW DFT in our DFT code, with a cutoff of 540 eV (around which the plane waves fade out), the Γ point alone, Gaussian smearing of 0.01 eV and a dipole correction. Each gas is one molecule in a box, at the same cutoff. Structures were converged on r²SCAN+rVV10's own forces, to 0.03 eV/Å unless a doubt says otherwise, by our optimiser, in which a learned potential only chooses the next point. Each energy is then a single point with a search for lower electronic states, magnetic ones included. The values in HSE06-D3(BJ), rev-vdW-DF2, RPBE and ωB97M-V are such single points on r²SCAN+rVV10's structures, and not those methods' own minima or saddles. RPBE has no dispersion term, so can put a state that dispersion binds, as it does a large adsorbed molecule, far too high. The values on a finer k-mesh are single points on the same structures. VASP 6.6.1 repeated r²SCAN+rVV10's single points, with its own PAW datasets and a cutoff of 600 eV.", "search": "Paths were searched with the potential PET-MAD (PET-MAD-S 1.6, learned from r²SCAN without spin), with D3(BJ) added. From 6 choices of reacting atoms it relaxed 224 poses with the bonds half made, tried to climb from 32 of them to saddles, and drove the bonds from 20 other starts, and found 27 paths, repeats included. The choices were of these sorts: at the grafted Co, with the molecule's hydrogen going straight to the C₅H₅; at the grafted Co, with the molecule's proton passed on by an OH bonded to one Si; at the grafted Co, with the molecule's proton passed on by an OH bonded to one Co and one Si. A second learned potential made 165 further searches for saddles and relaxed 200 poses of the adsorbed gas. The path that is given began as the second potential's proposal. 10 of the lowest paths were then tried in DFT. The record gives one that runs downhill from the gas if there is one, and otherwise the lowest, preferring those without side reactions. Each saddle has a negative curvature in DFT, and was followed down on both sides. A lower path, or another reaction altogether, may exist. Any barrier between the gas and the path's start wasn't searched for in DFT.", "zero_point_terms": "They are harmonic, from the vibrations of 18 atoms at and around the reacting bonds, with all the others held. Each is for r²SCAN+rVV10's own states, and needn't suit a method whose value is between others. None is given for a value whose free molecule isn't wholly among those atoms."}, "known_errors": ["This sort of step missed our check against measurements. Against 4 measured apparent activation energies, of silanes with silica's OH and of water with Al–CH₃, with zero-point terms added, r²SCAN+rVV10 was off by 0.27 eV on average (31% of their mean size), and too low in 2. On the same structures the error was 0.26 eV (30%) in HSE06-D3(BJ), 0.28 eV (33%) in rev-vdW-DF2, 0.48 eV (56%) in RPBE. Of 5 differences over 0.3 eV between those cases, r²SCAN+rVV10 had the right sign in 3, and was off by 0.45 eV (55%) on average. One reference was measured in supercritical CO₂, and one is our slope through two measured rates. No barrier of a metal precursor, or on a nitride, was checked. As a rough test of energies, one molecule's ligand exchanges in r²SCAN+rVV10 released this share of a whole cycle's measured heat, which includes the film's condensation: 72% for Al₂O₃.", "In 97 random steps of this kind, searched with one potential, a second search with twice the tries found a path more than 0.1 eV lower, or one with no barrier, in 16, where barriers averaged 0.9 eV. Three slower ones hadn't ended, and neither search can find a mechanism that wasn't among its routes.", "On our structures, mostly of non-metals, VASP's single points repeated 133 of r²SCAN+rVV10's barriers to 0.008 eV on average (1% of their mean size), and 159 reaction energies to 0.012 eV (1%). A finer k-mesh moved such values by under 0.01 eV on average (under 1%), and by 0.17 eV at most.", "Energies are electronic ones, extrapolated to no smearing, with no zero-point, thermal or entropy terms and no spin–orbit coupling. They hold for this slab and coverage, and the slab's size wasn't varied for this case."], "doubts": ["Some of these results are doubtful; see the notes after them."], "reacting_bonds": {"site_and_mechanism": "at the grafted Co, with the molecule's proton passed on by an OH bonded to one Co and one Si", "bonds_to_form": ["Co112–O126", "H134–O104", "H108–C114"], "bonds_to_break": ["O126–H134", "O104–H108"], "bonds_free_to_break_or_stay": ["Co112–C113", "Co112–C114", "Co112–C115", "Co112–C116", "Co112–C117"]}, "outcome": "Two saddles were found on the path. The path's largest rise is from the adsorbed complex to the products apart.", "values": [{"quantity": "barrier", "definition": "The energy of saddle 1 less that of the adsorbed complex. It's the path's largest rise from a minimum to a later saddle. The path itself starts 0.08 eV above the latter, and no barrier between those two was calculated.", "eV": {"r²SCAN+rVV10": 1.06, "HSE06-D3(BJ)": 1.1, "rev-vdW-DF2": 1.16, "RPBE": 1.43, "ωB97M-V": 1.24, "r²SCAN+rVV10 on a finer k-mesh": 1.06}, "agreement": "The slab's 4 methods with dispersion span 0.18 eV, or 17% of r²SCAN+rVV10's value.", "zero_point_term_to_add_eV": {"r²SCAN+rVV10": -0.13}}, {"quantity": "saddle's energy from the gas", "definition": "The energy of saddle 1 less that of the reactants apart. It's negative where the saddle lies below the gas's level.", "eV": {"r²SCAN+rVV10": 0.04, "HSE06-D3(BJ)": 0.12, "rev-vdW-DF2": 0.16, "RPBE": 1.07, "ωB97M-V": 0.26, "r²SCAN+rVV10 on a finer k-mesh": 0.04}, "agreement": "The slab's 4 methods with dispersion agree on the sign, and span 0.22 eV. RPBE, without dispersion, has the same sign as r²SCAN+rVV10."}, {"quantity": "reverse barrier", "definition": "The energy of saddle 1 less that of intermediate 1. It's the largest such rise on the way back from the path's end.", "eV": {"r²SCAN+rVV10": 0.71, "HSE06-D3(BJ)": 0.62, "rev-vdW-DF2": 0.72, "RPBE": 0.85, "ωB97M-V": 0.76, "r²SCAN+rVV10 on a finer k-mesh": 0.71, "r²SCAN+rVV10 in VASP": 0.71}, "agreement": "The slab's 4 methods with dispersion span 0.14 eV, or 20% of r²SCAN+rVV10's value.", "zero_point_term_to_add_eV": {"r²SCAN+rVV10": -0.14}}, {"quantity": "largest rise", "definition": "Each method's own largest rise from one state to a later one, between the reactants and the products, among the states that it calculated. In r²SCAN+rVV10 it's from the adsorbed complex to the products apart.", "eV": {"r²SCAN+rVV10": 1.47, "HSE06-D3(BJ)": 1.43, "rev-vdW-DF2": 1.44, "RPBE": 1.43, "ωB97M-V": 1.49, "r²SCAN+rVV10 on a finer k-mesh": 1.47}, "agreement": "The slab's 4 methods with dispersion span 0.06 eV, or 4% of r²SCAN+rVV10's value.", "zero_point_term_to_add_eV": {"r²SCAN+rVV10": -0.06}}, {"quantity": "adsorption energy", "definition": "The energy of the adsorbed complex less that of the reactants apart. It's negative where the gas binds, before it reacts. Only places near the reacting sites were searched.", "eV": {"r²SCAN+rVV10": -1.02, "HSE06-D3(BJ)": -0.98, "rev-vdW-DF2": -0.99, "RPBE": -0.36, "ωB97M-V": -0.98, "r²SCAN+rVV10 on a finer k-mesh": -1.02}, "agreement": "The slab's 4 methods with dispersion agree on the sign, and span 0.04 eV, or 4% of r²SCAN+rVV10's value. RPBE, without dispersion, has the same sign as r²SCAN+rVV10."}, {"quantity": "reaction energy", "definition": "The energy of the products apart less that of the reactants apart. It's negative where the step releases energy. The surface after was relaxed from this path's end, and may not be in its lowest form.", "eV": {"r²SCAN+rVV10": 0.45, "HSE06-D3(BJ)": 0.45, "rev-vdW-DF2": 0.45, "RPBE": 0.43, "ωB97M-V": 0.51, "r²SCAN+rVV10 on a finer k-mesh": 0.45}, "agreement": "The slab's 4 methods with dispersion agree on the sign, and span 0.06 eV, or 13% of r²SCAN+rVV10's value. RPBE, without dispersion, has the same sign as r²SCAN+rVV10."}, {"quantity": "reaction energy before anything leaves", "definition": "The energy of the path's end less that of the reactants apart.", "eV": {"r²SCAN+rVV10": -0.43, "HSE06-D3(BJ)": -0.24, "rev-vdW-DF2": -0.38, "RPBE": 0.24, "ωB97M-V": -0.18, "r²SCAN+rVV10 on a finer k-mesh": -0.43}, "agreement": "The slab's 4 methods with dispersion agree on the sign, and span 0.25 eV, or 58% of r²SCAN+rVV10's value. RPBE, without dispersion, has the opposite sign to r²SCAN+rVV10."}, {"quantity": "desorption energy of what leaves", "definition": "The energy of the products apart less that of the path's end. It includes the surface's relaxation afterwards, and no barrier to it was searched for.", "eV": {"r²SCAN+rVV10": 0.88, "HSE06-D3(BJ)": 0.69, "rev-vdW-DF2": 0.82, "RPBE": 0.19, "ωB97M-V": 0.69, "r²SCAN+rVV10 on a finer k-mesh": 0.88}, "agreement": "The slab's 4 methods with dispersion agree on the sign, and span 0.19 eV, or 22% of r²SCAN+rVV10's value. RPBE, without dispersion, has the same sign as r²SCAN+rVV10.", "zero_point_term_to_add_eV": {"r²SCAN+rVV10": -0.05}}], "rate_constants": {"about": "log₁₀ of rates in s⁻¹ over one saddle at one site, by harmonic transition-state theory. Each takes its method's energies, and r²SCAN+rVV10's quantum vibrations of the atoms that the zero-point terms cover, with those under 50 cm⁻¹ raised to that. The spread is that of the methods with dispersion. It isn't the whole error, since tunnelling, other paths, anharmonic motion and the other atoms' entropy are left out. None is given where a barrier is too low for the theory, or from a molecule that the method binds by under 3kT. They haven't been checked against measurements, and aren't rates of growth or etching.", "tables": [{"of": "From the adsorbed complex over saddle 1. The molecule can desorb instead, so this doesn't rank gases by how readily they react. The products lie above this saddle, so the whole step can be far slower.", "rates": [{"celsius": 100, "log10_per_second": {"r²SCAN+rVV10": -0.5, "HSE06-D3(BJ)": -1.0, "rev-vdW-DF2": -1.8, "RPBE": -5.5, "ωB97M-V": -2.9}, "spread_in_decades": 2.4}, {"celsius": 200, "log10_per_second": {"r²SCAN+rVV10": 2.1, "HSE06-D3(BJ)": 1.7, "rev-vdW-DF2": 1.1, "RPBE": -1.8, "ωB97M-V": 0.2}, "spread_in_decades": 1.9}, {"celsius": 300, "log10_per_second": {"r²SCAN+rVV10": 3.8, "HSE06-D3(BJ)": 3.5, "rev-vdW-DF2": 3.0, "RPBE": 0.6, "ωB97M-V": 2.3}, "spread_in_decades": 1.5}, {"celsius": 400, "log10_per_second": {"r²SCAN+rVV10": 5.1, "HSE06-D3(BJ)": 4.8, "rev-vdW-DF2": 4.3, "RPBE": 2.3, "ωB97M-V": 3.7}, "spread_in_decades": 1.4}]}, {"of": "Backwards from intermediate 1 over saddle 1. The molecule can desorb instead, so this doesn't rank gases by how readily they react.", "rates": [{"celsius": 100, "log10_per_second": {"r²SCAN+rVV10": 4.7, "HSE06-D3(BJ)": 5.9, "rev-vdW-DF2": 4.5, "RPBE": 2.8, "ωB97M-V": 4.0}, "spread_in_decades": 1.9}, {"celsius": 200, "log10_per_second": {"r²SCAN+rVV10": 6.4, "HSE06-D3(BJ)": 7.3, "rev-vdW-DF2": 6.3, "RPBE": 4.9, "ωB97M-V": 5.8}, "spread_in_decades": 1.5}, {"celsius": 300, "log10_per_second": {"r²SCAN+rVV10": 7.5, "HSE06-D3(BJ)": 8.3, "rev-vdW-DF2": 7.4, "RPBE": null, "ωB97M-V": 7.0}, "spread_in_decades": 1.3}, {"celsius": 400, "log10_per_second": {"r²SCAN+rVV10": 8.3, "HSE06-D3(BJ)": 8.9, "rev-vdW-DF2": 8.2, "RPBE": null, "ωB97M-V": 7.9}, "spread_in_decades": 1.0}]}]}, "notes": ["Where two minima follow each other on the path, the saddle between them wasn't located. They can differ in conformation or in bonding.", "A separate search over sites and conformers found no product of this equation alone that lies more than 0.05 eV below this path's.", "HSE06-D3(BJ)'s values are less sure, since the program warned of the surface before the step and the adsorbed complex (dispersion reference change).", "rev-vdW-DF2's values are less sure, since the program warned of the adsorbed complex (changed spin).", "In rev-vdW-DF2 the atoms' moments differ much from r²SCAN+rVV10's in the adsorbed complex.", "VASP ended with another total moment in the surface before the step, saddle 2, the path's end and the adsorbed complex, so its values from there aren't repeats of the same electronic state, and are left out."], "states": {"about": "All of these are r²SCAN+rVV10's, unless a key names another method. An atom's number is its place in the cell, and a bonded neighbour is any atom within about 1.3 times the sum of the covalent radii, which at a saddle can be a mere contact. Energies count from the surface before the step, with any arriving gas far away. An imaginary wavenumber is from DFT's curvature along a direction that the optimiser's model gave, so its size is a lower limit. Stiff vibrations are the harmonic ones above 1300 cm⁻¹, of the atoms around the reacting bonds alone. Atoms' moments are Hirshfeld's. A slab's gap and edges are those of the whole thin slab at its k-points, surface states and underside included, so they aren't the material's own. Where a molecule has no bound empty level, its LUMO is a state of its box. The dipole is the whole cell's, and is positive where its positive end is on top.", "in_order": [{"state": "the surface before the step", "is": "a minimum", "lengths_Å": {"H108–C114": 3.68, "O104–H108": 0.96, "Co112–C113": 2.28, "Co112–C114": 2.24, "Co112–C115": 2.17, "Co112–C116": 2.14, "Co112–C117": 2.2}, "bonded_neighbours_Å": {"O104": "H108 0.96, Si81 1.66, Co112 2.20", "H108": "O104 0.96", "Co112": "O98 1.88, O104 2.20, C116 2.14, C115 2.17, C117 2.20, C114 2.24, C113 2.28", "C113": "H118 1.08, C114 1.42, C117 1.42, Co112 2.28", "C114": "H119 1.08, C113 1.42, C115 1.42, Co112 2.24", "C115": "H120 1.08, C114 1.42, C116 1.43, Co112 2.17", "C116": "H121 1.08, C117 1.42, C115 1.43, Co112 2.14", "C117": "H122 1.08, C113 1.42, C116 1.42, Co112 2.20"}, "bader_charges_e": {"O104": -1.43, "H108": 0.62, "Co112": 1.15, "C113": -0.1, "C114": -0.12, "C115": -0.15, "C116": -0.15, "C117": -0.13}, "moments_muB": {"cell": 3.0, "Co112": 2.49, "C113": 0.11}, "gap_eV": {"r²SCAN+rVV10": 1.77, "HSE06-D3(BJ)": 3.62}, "band_edges_from_the_vacuum_eV": {"r²SCAN+rVV10": {"highest_filled": -5.08, "lowest_empty": -3.32}, "HSE06-D3(BJ)": {"highest_filled": -5.83, "lowest_empty": -2.2}}, "dipole_e_Å": 0.07}, {"state": "the arriving gas", "is": "a molecule of C₃H₈O", "lengths_Å": {"O126–H134": 0.96}, "stiff_vibrations_per_cm": [1339, 1392, 2952, 3811], "bonded_neighbours_Å": {"O126": "H134 0.96, C124 1.43", "H134": "O126 0.96"}, "bader_charges_e": {"O126": -1.11, "H134": 0.55}, "homo_lumo_gap_eV": {"r²SCAN+rVV10": 6.31, "HSE06-D3(BJ)": 6.9}}, {"state": "the adsorbed complex", "is": "a minimum off the path, the lowest that was found with the gas whole, which may lie at another site", "energy_eV": -1.02, "lengths_Å": {"O126–H134": 0.98, "O126–Co112": 2.13, "H134–O104": 1.8}, "bonded_neighbours_Å": {"O104": "H108 0.97, Si81 1.64", "Co112": "O98 1.85, O126 2.13, C116 2.14, C115 2.16, C117 2.21, C114 2.25, C113 2.29", "O126": "H134 0.98, C124 1.46, Co112 2.13", "H134": "O126 0.98"}, "bader_charges_e": {"O104": -1.45, "Co112": 1.15, "O126": -1.17, "H134": 0.63, "sum over the atoms from the gas": 0.05}, "moments_muB": {"cell": 3.0, "Co112": 2.48, "O98": 0.11}, "gap_eV": {"r²SCAN+rVV10": 1.66, "HSE06-D3(BJ)": 3.61}, "dipole_e_Å": 0.46, "other_bonds_since_the_reactants": "O104–Co112 parted"}, {"state": "the path's start", "is": "a minimum", "energy_eV": -0.94, "lengths_Å": {"Co112–O126": 2.11, "H134–O104": 1.79, "H108–C114": 4.11, "O126–H134": 0.98, "O104–H108": 0.97, "Co112–C113": 2.31, "Co112–C114": 2.26, "Co112–C115": 2.16, "Co112–C116": 2.15, "Co112–C117": 2.22}, "other_bonds_since_the_reactants": "O104–Co112 parted"}, {"state": "saddle 1", "is": "a saddle", "energy_eV": 0.04, "lengths_Å": {"Co112–O126": 2.11, "H134–O104": 2.57, "H108–C114": 1.42, "O126–H134": 0.98, "O104–H108": 1.22, "Co112–C113": 2.29, "Co112–C114": 3.0, "Co112–C115": 3.36, "Co112–C116": 2.96, "Co112–C117": 2.21}, "angles_deg": {"H134–O126–Co112": 96, "C113–Co112–O126": 142, "C114–Co112–O126": 121, "C115–Co112–O126": 100, "C116–Co112–O126": 93, "C117–Co112–O126": 114, "O126–H134–O104": 97, "H108–O104–H134": 138, "O104–H108–C114": 157, "Co112–C114–H108": 52}, "imaginary_wavenumber_per_cm": 1149, "bonded_neighbours_Å": {"O104": "H108 1.22, Si81 1.61, Co112 1.99", "H108": "O104 1.22", "Co112": "O98 1.85, O104 1.99, O126 2.11, C117 2.21, C113 2.29", "C113": "H118 1.08, C117 1.41, C114 1.44, Co112 2.29", "C114": "H119 1.08, C115 1.44, C113 1.44", "C115": "H120 1.08, C116 1.38, C114 1.44", "C116": "H121 1.08, C115 1.38, C117 1.44", "C117": "H122 1.08, C113 1.41, C116 1.44, Co112 2.21", "O126": "H134 0.98, C124 1.48, Co112 2.11", "H134": "O126 0.98"}, "bader_charges_e": {"O104": -1.48, "H108": 0.48, "Co112": 1.28, "C113": -0.13, "C114": -0.18, "C115": -0.04, "C116": -0.07, "C117": -0.19, "O126": -1.17, "H134": 0.61}, "moments_muB": {"cell": 3.0, "Co112": 2.6, "O98": 0.12}, "gap_eV": {"r²SCAN+rVV10": 1.98, "HSE06-D3(BJ)": 3.91}, "dipole_e_Å": 0.32}, {"state": "intermediate 1", "is": "a minimum", "energy_eV": -0.67, "lengths_Å": {"Co112–O126": 2.12, "H134–O104": 2.59, "H108–C114": 1.1, "O126–H134": 0.98, "O104–H108": 2.4, "Co112–C113": 2.13, "Co112–C114": 3.03, "Co112–C115": 3.48, "Co112–C116": 3.11, "Co112–C117": 2.23}, "bonded_neighbours_Å": {"O104": "Si81 1.58, Co112 1.88", "H108": "C114 1.10", "Co112": "O98 1.86, O104 1.88, O126 2.12, C113 2.13, C117 2.23", "C113": "H118 1.08, C117 1.38, C114 1.50, Co112 2.13", "C114": "H119 1.10, H108 1.10, C115 1.49, C113 1.50", "C115": "H120 1.08, C116 1.35, C114 1.49", "C116": "H121 1.08, C115 1.35, C117 1.46", "C117": "H122 1.08, C113 1.38, C116 1.46, Co112 2.23", "O126": "H134 0.98, C124 1.47, Co112 2.12", "H134": "O126 0.98"}, "bader_charges_e": {"O104": -1.51, "H108": 0.1, "Co112": 1.32, "C113": -0.12, "C114": 0.02, "C115": -0.03, "C116": -0.04, "C117": -0.14, "O126": -1.17, "H134": 0.62}, "moments_muB": {"cell": 3.0, "Co112": 2.58, "O98": 0.14}, "gap_eV": {"r²SCAN+rVV10": 2.03, "HSE06-D3(BJ)": 4.18}, "dipole_e_Å": 0.83}, {"state": "intermediate 2", "is": "a minimum", "energy_eV": -0.62, "lengths_Å": {"Co112–O126": 2.09, "H134–O104": 2.2, "H108–C114": 1.1, "O126–H134": 0.97, "O104–H108": 2.51, "Co112–C113": 2.13, "Co112–C114": 3.03, "Co112–C115": 3.49, "Co112–C116": 3.12, "Co112–C117": 2.23}}, {"state": "saddle 2", "is": "a saddle", "energy_eV": -0.31, "lengths_Å": {"Co112–O126": 1.96, "H134–O104": 1.19, "H108–C114": 1.1, "O126–H134": 1.25, "O104–H108": 2.64, "Co112–C113": 2.13, "Co112–C114": 3.06, "Co112–C115": 3.49, "Co112–C116": 3.1, "Co112–C117": 2.21}, "angles_deg": {"H134–O126–Co112": 74, "C113–Co112–O126": 138, "C114–Co112–O126": 113, "C115–Co112–O126": 97, "C116–Co112–O126": 98, "C117–Co112–O126": 120, "O126–H134–O104": 147, "H108–O104–H134": 111, "O104–H108–C114": 118, "Co112–C114–H108": 83}, "imaginary_wavenumber_per_cm": 760, "bonded_neighbours_Å": {"O104": "H134 1.19, Si81 1.62, Co112 2.09", "H108": "C114 1.10", "Co112": "O98 1.82, O126 1.96, O104 2.09, C113 2.13, C117 2.21", "C113": "H118 1.08, C117 1.38, C114 1.50, Co112 2.13", "C114": "H108 1.10, H119 1.10, C115 1.49, C113 1.50", "C115": "H120 1.08, C116 1.35, C114 1.49", "C116": "H121 1.08, C115 1.35, C117 1.46", "C117": "H122 1.08, C113 1.38, C116 1.46, Co112 2.21", "O126": "H134 1.25, C124 1.44, Co112 1.96", "H134": "O104 1.19, O126 1.25"}, "bader_charges_e": {"O104": -1.49, "H108": 0.08, "Co112": 1.3, "C113": -0.14, "C114": 0.02, "C115": -0.04, "C116": -0.04, "C117": -0.13, "O126": -1.2, "H134": 0.62}, "moments_muB": {"cell": 3.0, "Co112": 2.56, "O98": 0.16}, "gap_eV": {"r²SCAN+rVV10": 2.25, "HSE06-D3(BJ)": 4.35}, "dipole_e_Å": 0.81}, {"state": "the path's end", "is": "a minimum", "energy_eV": -0.43, "lengths_Å": {"Co112–O126": 1.87, "H134–O104": 0.99, "H108–C114": 1.1, "O126–H134": 1.79, "O104–H108": 2.63, "Co112–C113": 2.14, "Co112–C114": 3.1, "Co112–C115": 3.51, "Co112–C116": 3.1, "Co112–C117": 2.21}, "bonded_neighbours_Å": {"O104": "H134 0.99, Si81 1.65", "H108": "C114 1.10", "Co112": "O98 1.83, O126 1.87, C113 2.14, C117 2.21", "C113": "H118 1.08, C117 1.38, C114 1.50, Co112 2.14", "C114": "H108 1.10, H119 1.10, C115 1.49, C113 1.50", "C115": "H120 1.08, C116 1.35, C114 1.49", "C116": "H121 1.08, C115 1.35, C117 1.46", "C117": "H122 1.08, C113 1.38, C116 1.46, Co112 2.21", "O126": "C124 1.42, Co112 1.87", "H134": "O104 0.99"}, "bader_charges_e": {"O104": -1.46, "H108": 0.06, "Co112": 1.29, "C113": -0.14, "C114": 0.02, "C115": -0.04, "C116": -0.03, "C117": -0.13, "O126": -1.19, "H134": 0.63}, "moments_muB": {"cell": 3.0, "Co112": 2.56, "O98": 0.15, "O126": 0.13}, "gap_eV": {"r²SCAN+rVV10": 2.13, "HSE06-D3(BJ)": 4.26}, "dipole_e_Å": 0.67}, {"state": "the surface after the step", "is": "a minimum", "lengths_Å": {"Co112–O126": 1.83, "H134–O104": 0.97, "O126–H134": 4.04}, "stiff_vibrations_per_cm": [1306, 1348, 2975, 3662], "bonded_neighbours_Å": {"O104": "H134 0.97, Si81 1.67, Co112 2.08", "Co112": "O126 1.83, O98 1.83, O104 2.08", "O126": "C124 1.42, Co112 1.83", "H134": "O104 0.97"}, "bader_charges_e": {"O104": -1.44, "Co112": 1.29, "O126": -1.16, "H134": 0.65}, "moments_muB": {"cell": 3.0, "Co112": 2.59, "O126": 0.14, "O98": 0.11}, "gap_eV": {"r²SCAN+rVV10": 2.14, "HSE06-D3(BJ)": 4.8}, "band_edges_from_the_vacuum_eV": {"r²SCAN+rVV10": {"highest_filled": -5.15, "lowest_empty": -3.02}, "HSE06-D3(BJ)": {"highest_filled": -6.73, "lowest_empty": -1.93}}, "dipole_e_Å": 0.15}, {"state": "the leaving gas", "is": "a molecule of C₅H₆", "lengths_Å": {"H108–C114": 1.1}, "bonded_neighbours_Å": {"H108": "C114 1.10", "C113": "H118 1.08, C117 1.35, C114 1.50", "C114": "H108 1.10, H119 1.10, C115 1.50, C113 1.50", "C115": "H120 1.08, C116 1.35, C114 1.50", "C116": "H121 1.08, C115 1.35, C117 1.46", "C117": "H122 1.08, C113 1.35, C116 1.46"}, "bader_charges_e": {"H108": 0.03, "C113": -0.05, "C114": 0.02, "C115": -0.05, "C116": -0.04, "C117": -0.04}, "homo_lumo_gap_eV": {"r²SCAN+rVV10": 4.15, "HSE06-D3(BJ)": 5.0}}]}, "structures": {"about": "Positions in Å of the reacting groups and the atoms that hold them, with the vacuum along +z. The slab is periodic in its plane, so two bonded atoms may be printed a cell apart. The minima and saddles are r²SCAN+rVV10's.", "the path's start": "Si81 5.04 12.26 12.74; O98 1.26 11.44 13.73; O104 4.83 11.59 14.23; H108 4.80 10.62 14.25; Co112 1.44 10.92 15.50; C113 0.17 9.00 15.63; C114 1.53 8.68 15.82; C115 2.00 9.41 16.95; C116 0.91 10.19 17.45; C117 -0.21 9.94 16.61; H118 -0.45 8.65 14.81; H119 2.13 8.02 15.21; H120 2.99 9.35 17.37; H121 0.92 10.81 18.33; H122 -1.19 10.38 16.72; C123 4.04 12.51 17.70; C124 3.19 13.38 16.80; C125 1.98 13.96 17.49; O126 2.69 12.61 15.66; H127 3.43 11.72 18.14; H128 4.86 12.05 17.14; H129 4.47 13.11 18.50; H130 3.80 14.19 16.38; H131 1.41 14.60 16.81; H132 1.33 13.17 17.86; H133 2.29 14.57 18.35; H134 3.46 12.32 15.12", "saddle 1": "Si81 5.09 12.32 12.76; O98 1.50 11.26 13.97; O104 4.79 11.67 14.19; H108 5.28 10.92 15.03; Co112 2.98 11.59 15.03; C113 3.90 9.81 16.14; C114 5.31 10.10 16.18; C115 5.50 11.08 17.21; C116 4.27 11.46 17.69; C117 3.25 10.70 17.03; H118 3.44 9.02 15.56; H119 6.08 9.39 15.89; H120 6.45 11.49 17.50; H121 4.09 12.22 18.45; H122 2.20 10.65 17.31; C123 4.94 14.71 16.01; C124 3.45 14.81 15.86; C125 2.66 14.76 17.14; O126 2.95 13.70 15.02; H127 5.22 13.79 16.52; H128 5.44 14.74 15.04; H129 5.31 15.56 16.59; H130 3.19 15.72 15.30; H131 1.59 14.88 16.95; H132 2.83 13.81 17.66; H133 2.98 15.57 17.80; H134 3.35 13.80 14.13", "saddle 2": "Si81 5.04 12.36 12.82; O98 1.35 11.24 13.87; O104 4.68 11.90 14.33; H108 5.36 9.99 16.02; Co112 2.76 11.39 15.01; C113 3.27 9.47 15.77; C114 4.56 9.43 16.52; C115 4.20 9.98 17.86; C116 2.89 10.28 17.90; C117 2.28 9.95 16.61; H118 3.12 8.95 14.82; H119 4.92 8.40 16.58; H120 4.91 10.13 18.66; H121 2.35 10.69 18.74; H122 1.22 9.92 16.41; C123 4.53 13.78 17.35; C124 3.25 14.10 16.61; C125 2.01 13.93 17.46; O126 3.14 13.27 15.44; H127 4.51 12.75 17.71; H128 5.40 13.91 16.70; H129 4.65 14.45 18.21; H130 3.29 15.13 16.24; H131 1.11 14.16 16.89; H132 1.94 12.90 17.83; H133 2.04 14.60 18.33; H134 4.17 12.82 14.90", "the path's end": "Si81 5.04 12.36 12.78; O98 1.29 11.25 13.84; O104 4.72 11.84 14.32; H108 5.28 10.06 16.18; Co112 2.63 11.47 15.08; C113 3.22 9.50 15.71; C114 4.46 9.45 16.56; C115 3.97 9.87 17.90; C116 2.64 10.09 17.86; C117 2.15 9.85 16.51; H118 3.18 9.07 14.72; H119 4.84 8.42 16.57; H120 4.61 9.97 18.77; H121 2.02 10.39 18.69; H122 1.11 9.77 16.23; C123 3.83 13.76 17.79; C124 2.69 13.95 16.79; C125 1.35 13.54 17.36; O126 2.99 13.23 15.59; H127 3.90 12.71 18.08; H128 4.77 14.07 17.34; H129 3.66 14.36 18.68; H130 2.64 15.01 16.51; H131 0.56 13.67 16.61; H132 1.37 12.49 17.67; H133 1.09 14.15 18.23; H134 4.52 12.62 14.90"}, "notes_on_the_results": {"doubts": ["The path was built on another form of the surface, to which the potential relaxed it. In DFT that lies 0.20 eV above the prepared one, whose place it takes as the reference.", "The search met a form of the surface 0.20 eV below the one that it began from, and energies count from the lower. A state that doesn't share that form may be too high by about as much."]}, "run_times": ["search for the lowest product with the learned potential PET-MAD and D3(BJ), 2 runs (133 to 134 atoms): 395 to 713 s each on 16 vCPUs (AMD EPYC, Intel Xeon).", "first guesses at the step's saddles with the learned potential PET-MAD and D3(BJ), 2 runs (133 to 134 atoms): 310 to 675 s each on 16 vCPUs (AMD EPYC, Intel Xeon).", "relaxations with a learned potential, and not DFT, 3 runs (122 to 134 atoms): 26 to 39 s each on one shared H100.", "checks of the proposed structures with the learned potential PET-MAD and D3(BJ), 3 runs (133 to 134 atoms): 76 to 536 s each on 8 vCPUs (AMD EPYC, Intel Xeon).", "r²SCAN+rVV10 relaxation in our DFT code, with the learned potential PET-MAD choosing the steps, 20 runs (112 to 134 atoms): 32 to 1,517 s each on 16 vCPUs (AMD EPYC, Intel Xeon).", "r²SCAN+rVV10 single point in our DFT code, with a search for lower electronic states, 28 runs (112 to 134 atoms): 43 to 557 s each on 16 vCPUs (AMD EPYC, Intel Xeon, Intel Xeon 6975P-C, Intel Xeon Platinum 8488C).", "r²SCAN+rVV10 relaxation of a molecule in our DFT code, with the learned potential PET-MAD choosing the steps (21 atoms): 61 s on 16 vCPUs (AMD EPYC).", "r²SCAN+rVV10 single point of a molecule in our DFT code, with a search for lower electronic states (21 atoms): 43 s on 16 vCPUs (Intel Xeon).", "search for the step's paths with the learned potential PET-MAD and D3(BJ) (134 atoms): 8,470 s on 16 vCPUs (AMD EPYC).", "searches for saddles and their ends with a learned potential, and not DFT, 3 runs (134 atoms): 13 to 359 s each on one shared H100.", "r²SCAN+rVV10 relaxation of a molecule in our DFT code, with the learned potential PET-MAD choosing the steps, 3 runs (11 to 12 atoms): 20 to 43 s each on 8 vCPUs (AMD EPYC, Intel Xeon).", "r²SCAN+rVV10 single point of a molecule in our DFT code, with a search for lower electronic states, 5 runs (11 to 12 atoms): 23 to 126 s each on 8 vCPUs (AMD EPYC, Intel Xeon).", "r²SCAN+rVV10 search for saddles and their ends in our DFT code, with the learned potential PET-MAD choosing the steps (134 atoms): 12,098 s on 16 vCPUs (Intel Xeon).", "rev-vdW-DF2 single point of a molecule in our DFT code, with a search for lower electronic states, 2 runs (11 to 12 atoms): 27 to 41 s each on 8 vCPUs (AMD EPYC, Intel Xeon).", "RPBE single point of a molecule in our DFT code, with a search for lower electronic states, 2 runs (11 to 12 atoms): 12 to 14 s each on 8 vCPUs (AMD EPYC, Intel Xeon).", "HSE06-D3(BJ) single point of a molecule in our DFT code, with a search for lower electronic states, 2 runs (11 to 12 atoms): 24 to 49 s each on 8 vCPUs (AMD EPYC, Intel Xeon).", "ωB97M-V single point of a molecule in our DFT code, with a search for lower electronic states, 2 runs (11 to 12 atoms): 82 to 243 s each on 8 vCPUs (AMD EPYC, Intel Xeon).", "rev-vdW-DF2 single point in our DFT code, with a search for lower electronic states, 2 runs (122 to 134 atoms): 128 to 134 s each on 16 vCPUs (Intel Xeon).", "RPBE single point in our DFT code, with a search for lower electronic states, 2 runs (122 to 134 atoms): 92 to 280 s each on 16 vCPUs (Intel Xeon).", "HSE06-D3(BJ) single point in our DFT code, with a search for lower electronic states (122 atoms): 1,815 s on 16 vCPUs (Intel Xeon).", "ωB97M-V single point in our DFT code, with a search for lower electronic states (122 atoms): 2,130 s on 16 vCPUs (Intel Xeon).", "rev-vdW-DF2 single points on 5 structures in our DFT code, with a search for lower electronic states (134 atoms): 642 s on 16 vCPUs (Intel Xeon).", "RPBE single points on 5 structures in our DFT code, with a search for lower electronic states (134 atoms): 425 s on 16 vCPUs (Intel Xeon).", "HSE06-D3(BJ) single points on 5 structures in our DFT code, with a search for lower electronic states (134 atoms): 119 s on one H100.", "ωB97M-V single points on 5 structures in our DFT code, with a search for lower electronic states (134 atoms): 15,759 s on 16 vCPUs (Intel Xeon).", "r²SCAN+rVV10 single points on 5 structures in our DFT code, with a search for lower electronic states (134 atoms): 1,853 s on 16 vCPUs (Intel Xeon).", "r²SCAN+rVV10 force constants by finite differences in our DFT code, 7 runs (122 to 134 atoms): 1,310 to 3,919 s each on 16 vCPUs (AMD EPYC, Intel Xeon, Intel Xeon 6975P-C).", "r²SCAN+rVV10 force constants by finite differences in our DFT code, 2 runs (11 to 12 atoms): 140 to 490 s each on 8 vCPUs (Intel Xeon).", "HSE06-D3(BJ) single point in our DFT code, with a search for lower electronic states (134 atoms): 21 s on one H100.", "ωB97M-V single point in our DFT code, with a search for lower electronic states (134 atoms): 63 s on one H100."]}